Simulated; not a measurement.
{"formula": "MgTa2O6", "space_group": "Pbcn", "property": "point defect", "of": {"defect": "Al on Mg's site"}, "method": {"name": "HSE06 supercell at one k-point, with the atoms held where r²SCAN left them after a search in PBEsol, and corrected for its size", "program": "VASP 6.6.1, with our DFT code for the band gap and the permittivities, and pydefect 0.10.1 for the correction"}, "notes": ["Charges from +1 to −1 were calculated, in a supercell of 144 atoms whose images lie 11.4 Å apart. There, at one mean-value k-point, away from Γ, VASP relaxed twelve defect structures with PBEsol, and then, with r²SCAN, the best at each charge that the defect held. A relaxation stops, often at its first step in the second functional, once it is predicted to gain under 4 meV more in the first or 8 meV in the second, and that gain is counted. One that runs out of steps may have up to 50 meV left. The size correction (after Kumagai and Oba) uses a static permittivity of 12 to 24 by axis.", "Each charge's spin was chosen at a k-point that splits degenerate levels, and in PBEsol unless another came close there, so a higher one may be the true one. Only the nearest neighbours are listed, so longer bonds may be left out.", "In such a compound of Ta, HSE06's gap may be too wide as well as too narrow, and the levels' depths err with it.", "The remaining notes are on the crystal's structure and ground state.", "In a wide-gap oxide of Ti, V, Nb, Ta, Mo or W, the gap in r²SCAN is typically 0 to 15% below the measured edge of absorption, by our tests."], "caution": "Some of these results are doubtful; see the notes after them.", "values": {"host_band_gap_eV": 5.76, "stable_charges": null, "transition_levels": [{"charges": "+1/0", "above_valence_band_eV": 5.11, "below_conduction_band_eV": 0.64}, {"charges": "0/-1", "above_valence_band_eV": null, "below_conduction_band_eV": null}]}, "structure": {"cell": {"a": 14.19, "b": 5.713, "c": 5.038}, "sites": [["Mg", "4c", 0, 0.1606, 0.25], ["Ta", "8d", 0.1598, 0.3215, 0.7424], ["O", "8d", 0.0793, 0.1155, 0.5902], ["O", "8d", 0.0962, 0.3952, 0.0712], ["O", "8d", 0.2442, 0.3745, 0.4176]], "relaxed_in": "r²SCAN", "starting_structure": "a guess, made by putting other elements into another crystal's structure, and relaxing or resizing it with learned potentials"}, "ground_state": {"method": "r²SCAN", "program": "our DFT code", "energy_above_hull_meV_per_atom": 0, "magnetic_order": "none"}, "notes_on_the_results": {"notes": ["VASP then ran HSE06 on four of the defect's structures and on the perfect cell, with the atoms held. Those are the states that were stable in r²SCAN or might become so, and the hybrid hasn't tested any other charge. The valence-band top is the perfect cell's highest level, moved by r²SCAN's step from its k-point to the true top, and the gap of 5.8 eV is HSE06's by our DFT code. These values leave out spin–orbit coupling, which narrows the ground state's gap by 0.03 eV.", "The study in r²SCAN has these doubts. At a charge of −1, but for the move of the conduction-band bottom to HSE06's, electrons are bound hardly more deeply than in the perfect crystal, if at all, and may lie on the host. So that charge isn't counted. By this method an electron also traps itself in the perfect crystal, by 0.62 eV, so no more than the rest of its depth binds it to the defect. Whether a charge more negative than 0 is stable isn't known, since that turns on an energy that this method can't give. The hybrid ran only on its structures, so a level beside a charge of −1 isn't settled here either.", "As the Fermi level rises through the gap, the defect's charge seems to go from +1 to 0, then −1. (+1/0) lies 5.11 eV above the valence-band top and 0.64 eV below the conduction-band bottom. (0/−1) isn't settled, and came out 5.22 eV above the valence-band top and 0.54 eV below the conduction-band bottom.", "Counting from the valence-band top, the study from r²SCAN's energies, in the same gap, has (+1/0) at 4.82 eV; (0/−1) unsettled at 5.46 eV. That study's energy at a charge of 0 isn't plain r²SCAN's, whose self-interaction tends to spread a carrier. The trapped electron's energy is taken from its orbital, as calculated in the same structure without that carrier. Not all of that study's levels are settled.", "At a charge of +1, it has 6 O at 1.90 to 1.99 Å, where Mg had 6 O at 2.07 to 2.11 Å. At a charge of 0, with one unpaired electron and 59% of the atoms' spin on one Ta, it has 6 O at 1.90 to 2.02 Å, where Mg had 6 O at 2.07 to 2.11 Å. At a charge of −1, with two unpaired electrons and 80% of the atoms' spin on four Ta, it has 6 O at 1.90 to 1.95 Å, where Mg had 6 O at 2.07 to 2.11 Å.", "With self-interaction taken out, the study in r²SCAN traps an electron 0.94 eV from the conduction-band bottom, at a charge of 0. Methods can differ by half an eV or more on such a carrier, even on one structure.", "In r²SCAN another spin lay about as low at a charge of −1. The hybrid wasn't run with that spin, so such a charge may be more stable than it seems here."], "on_the_method": {"known_error": "Twenty donors' levels were 0.13 eV from measured ones on average, but the eight deeper than 0.1 eV were 0.3 off and the worst 1.2."}}, "run_times": {"this_property": ["Our DFT code, r²SCAN single point (36 atoms, 24 k-points): 12 s on 4 vCPUs (Intel Xeon).", "Our DFT code, HSE06 single point with band energies (36 atoms, 18 k-points, bands at 2 k-points): 74 s on 16 vCPUs (AMD EPYC).", "Our DFT code, r²SCAN single point with band energies (36 atoms, 50 k-points, bands at 4 k-points): 5 s on 16 vCPUs (AMD EPYC).", "Our DFT code, r²SCAN DFPT Γ-point phonons, permittivity and Born charges with their ground state (36 atoms, 24 k-points, further k-points of its own for the field's response): 77 s on 16 vCPUs (AMD EPYC).", "pydefect, finite-size charge corrections, 22 runs: 1 to 4 s each on 4 vCPUs, summing to 49 s.", "Its runs, timed or not, include those on the perfect crystal, and the semilocal search for the defect's structures."]}}